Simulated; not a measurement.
{"formula": "Ca2LaNbO6", "space_group": "Pc", "property": "lattice thermal conductivity", "of": {"temperature_K": 600}, "method": {"name": "the phonons' Boltzmann equation with three-phonon, four-phonon and isotope scattering, and wave-like tunnelling between branches, on forces from r²SCAN", "program": "The DFT code, phono3py 4.13 and FourPhonon 1.3, with our own scripts for the force constants", "known_error": "In our tests near 300 K, some in PBEsol, crystals that were too anharmonic for this method or had imaginary modes came out at 0.3 to 4 times the measured value."}, "notes": ["The crystal is taken as perfectly ordered, and any mixing of its elements on one kind of site, as in a solid solution, would usually lower the conductivity, and greatly if their masses differ widely.", "An element's sites are numbered in the order in which the structure lists them.", "Wavevectors q are in the reciprocal axes of the conventional cell.", "The remaining notes are on the crystal's structure and ground state.", "In a wide-gap oxide of Ti, V, Nb, Ta, Mo or W, the gap in r²SCAN is typically 0 to 15% below the measured edge of absorption, by our tests."], "caution": "Some of these results are doubtful; see the notes after them.", "structure": {"cell": {"a": 5.658, "b": 5.903, "c": 9.924, "beta": 124.66}, "sites": [["Ca", "2a", 0, 0.1942, 0], ["Ca", "2a", 0.2284, 0.2478, 0.7461], ["La", "2a", 0.461, 0.3036, 0.4913], ["Nb", "2a", 0.7265, 0.2474, 0.2437], ["O", "2a", 0.0674, 0.0676, 0.2998], ["O", "2a", 0.3893, 0.4273, 0.1934], ["O", "2a", 0.4823, 0.0314, 0.6762], ["O", "2a", 0.617, 0.2978, 0.0165], ["O", "2a", 0.8454, 0.1949, 0.4751], ["O", "2a", 0.9694, 0.4706, 0.8139]], "relaxed_in": "r²SCAN", "starting_structure": "a guess, made by putting other elements into another crystal's structure, and relaxing or resizing it with learned potentials"}, "values": {"conductivity_W_per_m_K": null}, "ground_state": {"method": "r²SCAN", "program": "dft", "energy_above_hull_meV_per_atom": 0, "magnetic_order": "none"}, "notes_on_the_results": {"notes": ["The conductivity isn't settled, since at 600 K the calculated widths of its phonons are on average 12.9% of their frequencies, and we trust this perturbation theory only up to 8%. Without four-phonon scattering, whose calculated rates are unsure once they are so high, the mean width would be 8.1%. The fitted force constants give no imaginary phonon.", "The solution itself came to 1.22 W/(m K), as a mean over directions. That and the figures below may be far off, and count as no values. In our tests, crystals that were too anharmonic mostly came out at 0.4 to 0.9 times their measured conductivities, but CuI at 4 times. The force constants were fitted to the forces in 142 randomly displaced supercells, with Born charges found by perturbation theory with r²SCAN.", "By direction, the solution came to 1.24 W/(m K) along a, 1.17 along b and 1.27 along c.", "The heat capacity is 2.86 MJ/(m³ K). In displacements as large as classical thermal motion's, the cubic forces are 21% of the harmonic ones. The strongest bonds set that figure, which says little of a loosely held atom. Over all the modes, most of which carry little heat, the phonons' widths are on average 12.9% of their frequencies, and would be 8.1% without four-phonon scattering. Four-phonon collisions make 30% of the scattering of those that carry the heat.", "Half of the heat is carried by phonons below 52 cm⁻¹, and nine tenths below 347, in a spectrum that reaches 736 and whose widest gap runs from 688 to 731. Half is carried by free paths of over 5.5 nm, in modes that hold 0.27% of the heat capacity. Half is carried by phonons that are faster than 2.9 km/s, and half by those that live longer than 1.5 ps. These medians follow whichever modes still carry the heat, so more scattering can raise them.", "By frequency, in steps of 50 cm⁻¹ from zero, the shares of the heat are 46, 23, 3, 4, 5, 5, 4, 3, 2 and 1%, with 4% above 500. By branch, counted from the lowest at each wavevector, the first 6 carry 22, 28, 15, 1, 1 and 1%, and the other 54 together 31%.", "These are the 8 modes with the largest shares of the heat on this mesh of 315 wavevectors, each with its number of equivalent wavevectors, its frequency, speed and lifetime, and their joint share: branch 3 at q = (0, 0, 1/5), ×2, 52 cm⁻¹, 5.9 km/s, 3.5 ps, 5.4%; branch 3 at q = (1/9, 0, −1/5), ×2, 48 cm⁻¹, 6.1 km/s, 3.0 ps, 4.7%; branch 1 at q = (0, 1/7, 0), ×2, 28 cm⁻¹, 3.3 km/s, 7.4 ps, 4.1%; branch 2 at q = (0, 0, 1/5), ×2, 31 cm⁻¹, 3.7 km/s, 6.1 ps, 3.8%; branch 1 at q = (1/9, 0, −1/5), ×2, 26 cm⁻¹, 3.3 km/s, 7.9 ps, 3.7%; branch 1 at q = (0, 0, 1/5), ×2, 28 cm⁻¹, 3.4 km/s, 6.8 ps, 3.6%; branch 2 at q = (0, 1/7, 0), ×2, 31 cm⁻¹, 3.7 km/s, 4.8 ps, 3.4%; branch 2 at q = (0, 1/7, 1/5), ×4, 42 cm⁻¹, 3.2 km/s, 4.1 ps, 3.3%. The modes nearest Γ also stand for the longer waves that the mesh misses, so their shares, and those of the lowest frequencies, depend on the mesh. The four-phonon rates are sampled at random, so the lifetime and share of a mode that is scattered mostly that way can be far off.", "It would be 19% higher without four-phonon scattering, the same with one isotope of each element, and the same by relaxation times. Tunnelling between modes gives 69% of it, or 0.84 W/(m K), which is left out of the shares of the heat above. Our own correction for the longest sound waves, which phono3py's mesh samples poorly, gives 6% of the conductivity. In grains of 100 nm, whose walls scatter every phonon, it is 1.18 W/(m K), or 97% as much. That includes 0.84 W/(m K) of tunnelling, which was calculated again with the walls' scattering added to the modes' widths. Of the heat in those grains, tunnelling aside, half is carried below 52 cm⁻¹ and nine tenths below 359, and the lowest three branches carry 62%. With tunnelling, the conductivity within such a grain is 1.21 W/(m K) along a, 1.14 along b and 1.22 along c. Tunnelling isn't calculated again for the mean values without four-phonon scattering and with one isotope of each element, but is held at 0.84 W/(m K).", "By the fitted force constants, the lowest optical mode at Γ is 77 cm⁻¹, moving the atoms mostly along a, with 50% of its kinetic energy on La, 25% on Nb and 19% on O; and the lowest mode of the waves that double the cell, at q = (1/2, 1/2, 1/2), is 53 cm⁻¹, with 42% of its kinetic energy on La, 24% on O, 22% on Ca (18% on Ca1) and 12% on Nb. A mode can be low because its atoms are heavy, so these shares needn't show which atom is held most loosely.", "At 600 K its phonons are strongly damped. Heat then also shifts their frequencies, which is left out, and can change the value by a third or more.", "A separate calculation of its harmonic spectrum, by frozen waves, found no imaginary mode at its own wavevectors."]}, "run_times": {"this_property": ["Drawing of randomly displaced supercells: 5 s on 4 vCPUs (AMD EPYC).", "r²SCAN single point, 144 runs: from 5 s (60 atoms, 6 k-points) to 49 s (80 atoms, 2×2×2 k-mesh) on 16 vCPUs, summing to 45 min.", "r²SCAN single point, 2 runs (60 atoms, 4 k-points): 16 s each on 4 vCPUs (Intel Xeon).", "r²SCAN DFPT permittivity and Born charges with their ground state (20 atoms, 36 k-points, further k-points of its own for the field's response): 22 s on 16 vCPUs (AMD EPYC).", "phono3py and FourPhonon, phonon Boltzmann transport with three-phonon scattering and randomly sampled four-phonon processes, after a fit of force constants to given forces (20 atoms, 315 three-phonon q-points): 13 min on 16 vCPUs (AMD EPYC).", "Together these used 15 vCPU-hours."]}}